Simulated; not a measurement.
{"formula": "Sr3CaCoO6", "space_group": "R-3c", "property": "band gap", "method": {"name": "HSE06, without phonons or spin–orbit coupling", "program": "dft", "known_error": "In our tests on 44 magnetic insulators of 3d metals, HSE06 missed the measured gap, mostly an edge of absorption, by 0.7 eV on average, and was usually too wide."}, "notes": ["Excitations within a partly filled d shell can absorb light far below this gap.", "The remaining notes are on the crystal's structure and ground state.", "r²SCAN+U can choose the wrong magnetic order, or give one to a crystal that really has none."], "caution": "The crystal's structure or ground state is in some doubt; see the notes after the results.", "structure": {"cell": {"a": 9.596, "c": 11.311}, "sites": [["Sr", "18e", 0.3661, 0, 0.25], ["Ca", "6a", 0, 0, 0.25], ["Co", "6b", 0, 0, 0], ["O", "36f", 0.0219, 0.1734, 0.3991]], "relaxed_in": "r²SCAN+U (U = 2.3 eV on Co)", "starting_structure": "a guess, made by putting other elements into another crystal's structure, and relaxing or resizing it with learned potentials"}, "values": {"band_gap_eV": 3.03, "gap_type": "direct", "valence_top_at": "Γ", "conduction_bottom_at": "Γ", "least_direct_gap_eV": 3.03, "sizes_of_the_largest_moments_within_atomic_spheres_μB": {"Co": 1.13}}, "ground_state": {"method": "r²SCAN+U", "program": "dft", "energy_above_hull_meV_per_atom": 0, "band_gap_eV": 1.77, "magnetic_order": "ferromagnetic", "kind_of_order_is_decided_in_this_method": false}, "notes_on_the_results": {"notes": ["Both edges belong to the majority spin.", "The remaining notes are on the crystal's structure and ground state.", "The magnetic order is undecided, since the lowest states are too close to rank with confidence.", "The gap depends on the order: in r²SCAN+U and on the same k-points, another state, with opposed spins and no net moment, has a gap that is 0.11 eV wider."]}, "run_times": {"this_property": ["HSE06 single point with band energies (22 atoms, 3×3×3 k-mesh, bands at 6 k-points, spin-polarised): 96 s on 16 vCPUs (AMD EPYC)."]}}